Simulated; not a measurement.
{"material": "amorphous Ge₂₅Sb₂₅Se₅₀", "nominal_atomic_percent": {"Ge": 25.0, "Sb": 25.0, "Se": 50.0}, "how_its_cells_were_made": "A learned potential (a NEP) cooled 6 melts of about 96 atoms (starting temperature 1200 K) at 0.7 K/ps, under 0.3 GPa, and another, PET-MAD, annealed them. VASP, in r²SCAN+rVV10 without spin, then relaxed each glass's atoms and volume at 0 K. The melts were cooled under a load, which was chosen to bring six trial glasses near their measured densities. So fast a quench leaves more disorder than a real glass has, and the composition may really crystallise or unmix.", "cell": "Number 4 of 6. One cell's values scatter about the glass's.", "atoms_in_the_cell": {"Ge": 24, "Sb": 24, "Se": 48}, "structure": {"method": "A learned potential's quench, last relaxed in r²SCAN+rVV10 by our DFT code.", "cubic_cell_side_angstrom": 13.969, "positions_angstrom": {"Ge": [[2.13, 0.27, 13.68], [6.08, 0.27, 3.12], [2.44, 12.34, 8.27], [3.03, 11.77, 3.39], [11.13, 4.71, 9.54], [13.12, 5.83, 12.86], [5.38, 8.05, 7.38], [10.43, 7.75, 10.31], [10.1, 12.69, 3.76], [3.49, 13.75, 11.55], [11.24, 5.0, 2.31], [1.34, 8.55, 0.23], [10.35, 3.44, 13.18], [11.85, 6.46, 5.45], [13.4, 2.46, 1.13], [6.34, 10.85, 3.04], [2.93, 6.18, 9.81], [6.91, 8.2, 11.27], [3.57, 2.25, 11.04], [6.39, 2.38, 0.44], [2.95, 8.77, 7.27], [2.22, 1.67, 3.28], [2.22, 5.47, 7.43], [8.68, 0.93, 7.33]], "Sb": [[12.91, 10.67, 5.47], [11.08, 11.51, 9.11], [10.35, 8.99, 7.94], [2.67, 1.24, 7.6], [13.01, 8.29, 7.11], [2.76, 4.62, 13.96], [8.21, 7.36, 4.65], [0.17, 13.71, 10.62], [8.23, 12.42, 0.29], [6.57, 3.72, 7.63], [6.4, 3.81, 2.98], [5.31, 8.57, 0.43], [7.4, 1.11, 10.92], [12.47, 12.83, 12.84], [12.69, 1.41, 8.69], [5.71, 11.87, 7.16], [13.14, 3.99, 5.3], [4.26, 5.55, 2.29], [8.65, 11.11, 10.56], [11.14, 0.28, 6.43], [2.21, 4.34, 3.99], [13.05, 9.54, 2.8], [12.52, 10.32, 11.38], [0.7, 12.19, 0.76]], "Se": [[5.67, 10.07, 12.33], [13.88, 4.73, 7.69], [11.38, 7.42, 3.22], [7.59, 9.34, 1.79], [6.7, 6.74, 13.25], [1.49, 8.57, 2.62], [3.5, 1.58, 1.25], [5.44, 6.67, 9.35], [8.83, 2.89, 8.74], [1.82, 2.89, 9.56], [4.63, 4.09, 12.18], [7.14, 9.69, 7.37], [10.72, 5.72, 13.86], [5.76, 13.93, 12.57], [8.18, 5.66, 2.6], [8.01, 3.37, 12.73], [0.39, 11.54, 9.24], [10.86, 2.72, 5.52], [9.42, 13.19, 12.0], [2.12, 10.81, 6.32], [2.06, 7.17, 5.69], [0.49, 1.96, 13.03], [7.58, 12.46, 4.35], [5.02, 12.34, 1.68], [9.63, 5.92, 6.33], [12.6, 6.69, 10.52], [3.24, 0.07, 4.73], [11.63, 2.94, 11.3], [2.01, 8.41, 9.39], [13.89, 4.68, 1.86], [7.59, 13.14, 8.68], [4.39, 11.26, 9.28], [4.65, 10.15, 4.48], [8.06, 0.81, 1.57], [0.27, 0.86, 6.65], [6.95, 1.76, 5.9], [13.95, 0.87, 2.81], [13.02, 8.14, 13.81], [9.08, 5.85, 10.53], [5.9, 6.52, 5.56], [10.1, 9.32, 12.2], [2.05, 10.56, 13.18], [3.57, 3.76, 6.22], [10.49, 11.88, 1.4], [10.34, 10.53, 4.93], [11.03, 2.07, 1.07], [2.8, 7.13, 12.99], [5.31, 1.93, 9.31]]}}, "density": {"method": "The volume that VASP's r²SCAN+rVV10 gave after the learned potential's quench.", "known_error": "It was about 4% under the measured density in 32 chalcogenide glasses and films.", "g_per_cm3": 5.15}, "thermal_conductivity": {"method": "Calculated by the harmonic theory of Allen and Feldman, in r²SCAN+rVV10 without spin, by our plane-wave PAW DFT code. That relaxed the cell's atoms again at its volume, to 0.003 eV/Å, and found its force constants by perturbation theory, at 300 eV and Γ. They were interpolated to 4×4×4 wavevectors, with the long-ranged forces of the Born charges. A mode's diffusivity sums its couplings to the others by the heat flux, and we gave that sum's delta function a Gaussian's standard deviation of 0.39 meV, which is four spacings of the lower half of the modes. The modes have Bose–Einstein statistics, and the structure is frozen at every temperature. Anharmonicity, the long free paths of sound waves, any electrons' heat and a film's interfaces are left out.", "known_error": "It usually reads low, and it failed its check on changes. For about 35 chalcogenide glasses and films at room temperature, it gave a median of about 0.75 of the measured value, and 0.6 to 1.15 for eight in ten. Most bulk selenides read about 0.7, as did Ge₂Sb₂Te₅, the best-measured film, while one laboratory's films and two Te-rich glasses mostly read high. It followed the changes among bulk Ge–Ga–Se glasses, but among like tellurides it did worse than assuming none. Other temperatures are unchecked, and many such glasses soften or crystallise below 600 K.", "at_300_k_w_per_m_k": 0.174, "along_x_y_and_z_at_300_k_w_per_m_k": [0.184, 0.168, 0.171], "by_temperature_w_per_m_k": {"100 K": 0.158, "150 K": 0.168, "200 K": 0.171, "250 K": 0.173, "300 K": 0.174, "400 K": 0.175, "500 K": 0.176, "600 K": 0.176}}, "dielectric_response": {"method": "Perturbation theory in r²SCAN+rVV10 by our DFT code, on one shifted k-point, with the ions' part from the harmonic modes at Γ. One soft mode can dominate that part in a cell.", "known_error": "These weren't checked against measurements, and defect levels in a quenched cell's gap can inflate them. In 99 chalcogenide cells the electronic constant was a median 6% above that of a method in VASP, and the static one 9%. In this cell, the program warned that the k-points may be too few for this response.", "electronic_dielectric_constant": 12.6, "static_dielectric_constant": 21.8, "mean_born_charges_e": {"Ge": 2.32, "Sb": 1.97, "Se": -2.15}}, "run_times": ["r²SCAN+rVV10 relaxation, perturbation theory with a field and Allen–Feldman sums in our DFT code (96 atoms): 872 s on 16 vCPUs (AMD EPYC)."]}